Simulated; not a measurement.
{"formula": "C11H8FN3O", "space_group": "Pc", "property": "relaxed structure and formation energy", "method": {"name": "r²SCAN+rVV10", "program": "dft", "known_error": "On molecular and organic crystals with hydrogen in our tests, none with a Hubbard U, it put 14 formation energies 0.1 eV per atom below their measured enthalpies, and made volumes 5% too small, on average. Its competing phases and elements may have used any of our builds. Put on one zero, their energies agreed within 0.13 meV per atom in nine of ten, but about one magnetic run in fifty ended in another state."}, "notes": ["The hull is built from a list of measured and predicted phases of these elements, in the same method. Most of those were relaxed by a learned potential and then loosely by DFT, which in a few left the potential's cell as it was.", "The formation energy leaves out zero-point energy, which matters with so much hydrogen, and in our tests those of compounds rich in N–H bonds lay 0.06 to 0.19 eV per atom below their measured enthalpies.", "The cohesive energy is relative to free atoms, and not to free molecules.", "An organic compound can lie far above the hull and still keep, since its bonds change only over high barriers.", "The groups are judged by their atoms' distances, and leave out bonds to metals.", "A label such as C1 counts that element's sites, in the structure's order.", "The formation energy is relative to graphite, H₂ molecules, O₂ molecules, N₂ molecules and F₂ molecules.", "Our list of phases has no other structure of this formula, so none was compared.", "In a crystal of molecules, the gap in r²SCAN+rVV10 was typically 35 to 45% narrower than by G₀W₀ in our tests."], "structure": {"cell": {"a": 11.673, "b": 3.68, "c": 10.72, "beta": 100.8}, "sites": [["C", "2a", 0, -0.0012, 0], ["C", "2a", 0.1212, 0.1314, 0.4982], ["C", "2a", 0.1854, 0.2931, 0.6068], ["C", "2a", 0.273, 0.2078, 0.3959], ["C", "2a", 0.3372, 0.3691, 0.5045], ["C", "2a", 0.5842, 0.3433, 0.7701], ["C", "2a", 0.6256, 0.1639, 0.8823], ["C", "2a", 0.6663, 0.4551, 0.6994], ["C", "2a", 0.7418, 0.0922, 0.9285], ["C", "2a", 0.7839, 0.3851, 0.7398], ["C", "2a", 0.8219, 0.1998, 0.8539], ["H", "2a", 0.148, 0.3234, 0.6915], ["H", "2a", 0.3097, 0.1771, 0.3105], ["H", "2a", 0.4252, 0.4646, 0.5058], ["H", "2a", 0.4916, 0.3943, 0.7403], ["H", "2a", 0.6378, 0.3976, 0.112], ["H", "2a", 0.7681, 0.0544, 0.5163], ["H", "2a", 0.847, 0.4742, 0.6838], ["H", "2a", 0.9844, 0.0959, 0.8117], ["O", "2a", 0.962, 0.0013, 0.0995], ["N", "2a", 0.1647, 0.0907, 0.3923], ["N", "2a", 0.2936, 0.4137, 0.6099], ["N", "2a", 0.9404, 0.1079, 0.8853], ["F", "2a", 0.5466, 0.0443, 0.9516]], "relaxed_in": "r²SCAN+rVV10", "before_relaxation": {"source": "a measured one from the Crystallography Open Database", "space_group": "Pc", "cell": {"a": 11.716, "b": 3.802, "c": 10.908, "beta": 100.38}, "sites": [["C", "2a", 0, 0.0041, 0], ["C", "2a", 0.1208, 0.128, 0.5004], ["C", "2a", 0.1847, 0.2662, 0.6084], ["C", "2a", 0.2713, 0.2277, 0.4009], ["C", "2a", 0.3355, 0.365, 0.5094], ["C", "2a", 0.5891, 0.3469, 0.7761], ["C", "2a", 0.6281, 0.1694, 0.8844], ["C", "2a", 0.671, 0.4498, 0.7062], ["C", "2a", 0.7422, 0.0907, 0.9279], ["C", "2a", 0.7866, 0.3747, 0.7445], ["C", "2a", 0.8228, 0.192, 0.8556], ["H", "2a", 0.1511, 0.2757, 0.6793], ["H", "2a", 0.3046, 0.2172, 0.3298], ["H", "2a", 0.4104, 0.4444, 0.5086], ["H", "2a", 0.5108, 0.3967, 0.7502], ["H", "2a", 0.6473, 0.4281, 0.1321], ["H", "2a", 0.7649, 0.0265, 0.5032], ["H", "2a", 0.8406, 0.4452, 0.6965], ["H", "2a", 0.9797, 0.0877, 0.8265], ["O", "2a", 0.9623, 0.0224, 0.0974], ["N", "2a", 0.1637, 0.1103, 0.3954], ["N", "2a", 0.2933, 0.3874, 0.6153], ["N", "2a", 0.9413, 0.0923, 0.8867], ["F", "2a", 0.5483, 0.0616, 0.9536]]}}, "values": {"formation_energy_eV_per_atom": -0.153, "energy_above_hull_meV_per_atom": 279, "cohesive_energy_eV_per_atom": 5.22, "band_gap_eV": 2.25, "gap_is_direct": false, "least_direct_gap_eV": 2.44, "density_g_per_cm3": 1.59, "volume_Å3_per_atom": 9.42, "magnetic_order": "none", "covalent_groups_of_non_metals_per_formula_unit": {"C11H8FN3O": 1}, "dimensions_of_bonding": 0, "is_polar": true, "nearest_neighbours_Å": {"H–N": 1.02, "C–H": 1.08, "C–O": 1.23, "C–N": 1.33, "C–F": 1.36}, "neighbours": {"C1": "1 O at 1.23 Å, 1 N at 1.36 Å and 1 C at 1.50 Å", "C2 and C11": "1 N at 1.34 to 1.40 Å and 2 C at 1.39 to 1.50 Å", "C3, C4 and C5": "1 H at 1.08 to 1.09 Å, 1 N at 1.33 Å and 1 C at 1.39 Å (N–C–C 121 to 122°)", "C6, C8, C9 and C10": "1 H at 1.08 Å and 2 C at 1.38 to 1.40 Å (C–C–C 117 to 121°)", "C7": "1 F at 1.36 Å and 2 C at 1.38 Å", "H1, H2, H3, H4, H5, H6 and H7": "1 C at 1.08 to 1.09 Å", "H8": "1 N at 1.02 Å, facing 1 O at 2.27 Å (N–H···O 143°)", "O": "1 C at 1.23 Å", "N1 and N2": "2 C at 1.33 to 1.34 Å (117° apart)", "N3": "1 H at 1.02 Å and 2 C at 1.36 and 1.40 Å (C–N–C 127°)", "F": "1 C at 1.36 Å"}, "lowest_mixture_of_other_formulas": [{"formula": "C", "share_of_atoms": 0.417}, {"formula": "NH4F", "space_group": "P-43m", "share_of_atoms": 0.25, "formation_energy_eV_per_atom": -0.962, "structure_is_from": "our own calculations"}, {"formula": "NH4CH2O2N", "space_group": "Ibam", "share_of_atoms": 0.229, "formation_energy_eV_per_atom": -0.731, "structure_is_from": "the Materials Project"}, {"formula": "C3H6N6", "space_group": "P2_1/c", "share_of_atoms": 0.104, "formation_energy_eV_per_atom": -0.23}], "energy_above_that_mixture_meV_per_atom": 279}, "measured": ["Measured at 173 K: a = 11.716 Å, b = 3.802 Å, c = 10.908 Å and β = 100.38° (Khavasi and Tehrani, CrystEngComm, 2013; COD 7210748). The relaxed volume is 5.4% smaller. In the measured cell, the relaxed fractional coordinates put every atom but H within 0.11 Å of its measured place, and every H within 0.26 Å. A measured place of H is often rough, above all where it was found with X-rays, which hardly see H and put it too near the atom that it is bonded to.", "Measured: volume 9.96 Å³/atom (173 K, diffraction)."], "notes_on_the_results": {"notes": ["DFT reaches this structure both by itself and after a learned potential has taken the relaxation's first steps. No distortion of lower symmetry was looked for, except any that an order of spins or orbitals brings, so the crystal may be unstable against one.", "Its volume ends 5% smaller than in the measured structure from which it began. The calculation leaves out thermal and zero-point expansion.", "The strongest bonds, judged by their lengths, form separate C₁₁H₈ON₃F groups, and the shortest contact between those is H–F at 2.26 Å. Between atoms other than H it is C–F at 3.02 Å.", "The NH₄F in the mixture lies 11 meV per atom below a measured form, which is in space group P6_3mc (COD 2107259).", "No moments survive from a start with parallel spins.", "The band gap is indirect, from the zone-boundary point k = (0.5, 0, 0) to the zone-boundary point k = (0.5, 0.5, 0). The least direct gap lies at Γ. Here k is in the reciprocal axes of the conventional cell."]}, "run_times": {"relaxation_and_ground_state": ["The learned potential PET-MAD, first guess at the structure, which DFT may not use (48 atoms): 24 s on 4 vCPUs (AMD EPYC).", "r²SCAN+rVV10 single point, 2 runs (48 atoms, 20 k-points, spin-polarised): 12 to 13 s each on 16 vCPUs (AMD EPYC).", "r²SCAN+rVV10 relaxation, 5 runs (48 atoms): from 12 s (24 k-points, 2 steps) to 31 s (20 k-points, 13 steps) on 16 vCPUs (AMD EPYC), summing to 93 s.", "r²SCAN+rVV10 single point with band energies, 2 runs (48 atoms, 24 k-points): 12 s (bands at 23 k-points) and 24 s (bands at 59 k-points) on 16 vCPUs (AMD EPYC).", "Together these used 43 vCPU-minutes."]}}